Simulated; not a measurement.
{"material": "amorphous La₄₃Al₂₂Hf₁₈Zr₁₇ oxynitride with 46% N", "family": "amorphous high-κ oxides", "design": {"base": "La", "second": "Zr", "second_percent": 17, "third": "Hf", "third_percent": 18, "fourth": "Al", "fourth_percent": 22, "nitrogen": 46}, "nominal_atomic_percent": {"Al": 9.31, "Hf": 7.62, "La": 18.21, "N": 26.52, "O": 31.14, "Zr": 7.2}, "method": "One cell of this glass, which learned potentials quenched from the melt and DFT then relaxed. One cell's values scatter about the glass's. Springs kept the hot anions from pairing. So fast a quench leaves more disorder than a real glass has, and the composition may really crystallise or unmix. VASP then calculated the cells in r²SCAN+rVV10 at one k-point, without spin. A learned potential proposes how the ions follow a strain or a field, and directions in which it slides are pinned. That can leave one cell's modulus a fifth too high. The moduli are Voigt's averages, an upper bound. Neighbours are counted within 1.32 times the cation's usual distance to its three nearest anions, and their means are over the cations. The mean bond length averages each kind of bond's median. The formation energy is from the elements' crystals and molecules, with no correction. The electrons' responses are plain r²SCAN's. The spectrum is of independent electrons on a finer mesh, with the empty bands raised by HSE06's shift. Tauc's line is fitted where α is 30,000 to 200,000 per cm, and no gap is given where it ends well below the cells' lowest transitions. The index is at 633 nm, from ε∞ in a finite field, with that spectrum's dispersion.", "check_against_measurements": {"summary": "Against measurements on dense films and bulk glasses of oxides and oxynitrides, this method's mean error, and its root-mean-square error in a change, were: density 1% low and 5% (45 cases); Young's modulus 18% low and 21% (29 cases); index 1% high and 3% (34 cases); dielectric constant κ 3% low and 37% (76 cases); Tauc gap 13% low and 23% (31 cases, and 1 with no value). Over amorphous materials of all sorts, they were 1% high and 2% for 50 bond lengths, and 1% high and 13% for 53 coordination numbers. No formation energy or thermal conductivity was compared.", "properties": {"density": {"bar": "met", "least_change_taken_as_resolved": "12%"}, "Young's modulus": {"bar": "missed, with an error in a change of 21% (23% among films), against a bar of 11% and 64% for predicting no change", "least_change_taken_as_resolved": "26%"}, "refractive index": {"bar": "missed, with an error in a change of 4.1% among films, against a bar of 3.5% and 19% for predicting no change", "least_change_taken_as_resolved": "7%"}, "dielectric constant κ": {"bar": "missed, with an error in a change of 37% (45% among films), against a bar of 15% and 90% for predicting no change", "least_change_taken_as_resolved": "57%"}, "Tauc gap": {"bar": "missed, with an error in a change of 23%, against a bar of 9% and 39% for predicting no change", "least_change_taken_as_resolved": "26%"}, "mean bond length": {"bar": "missed, with an error in a change of 2.7% among films, against a bar of 2% and 22% for predicting no change", "least_change_taken_as_resolved": "4%"}, "mean coordination number": {"bar": "missed, with an error in a change of 13% (15% among films), against a bar of 10% and 69% for predicting no change", "least_change_taken_as_resolved": "17%"}}}, "known_limit": "In the comparison with measurements, five of nine films with much La or Zr had a calculated κ of 1.6 to 1.8 times the measured one, though two of LaLuO₃ had a third too little. So a rise in κ that comes from adding either may not be real.", "atoms_in_the_cell": {"Al": 10, "Hf": 7, "La": 18, "N": 26, "O": 31, "Zr": 7}, "density_g_per_cm3": 6.188, "youngs_modulus_gpa": 120.049, "mean_coordination": 5.69, "mean_bond_length_angstrom": 2.289, "formation_energy_ev_per_atom": -2.63, "static_dielectric_constant": 22.664, "refractive_index": 2.321, "tauc_gap_ev": 3.191, "bulk_modulus_gpa": 108.665, "shear_modulus_gpa": 45.616, "electronic_dielectric_constant": 5.067, "hse06_gap_between_levels_at_gamma_ev": 3.143, "failures": [], "structure_from_the_learned_potential": {"cubic_cell_side_angstrom": 11.423, "positions_angstrom": {"Al": [[5.828, 4.998, 7.427], [10.678, 7.719, 0.779], [10.436, 3.418, 1.588], [2.125, 11.015, 2.157], [3.732, 2.375, 2.85], [5.789, 3.812, 2.228], [6.75, 3.827, 10.453], [3.995, 7.555, 6.774], [9.599, 2.057, 4.004], [1.02, 10.198, 11.054]], "Hf": [[1.324, 2.163, 0.571], [9.095, 7.018, 6.868], [3.58, 9.968, 8.419], [0.812, 9.312, 6.943], [3.953, 9.825, 5.203], [4.69, 5.9, 0.821], [4.231, 9.129, 0.512]], "La": [[10.716, 5.15, 4.297], [1.494, 0.874, 8.731], [9.639, 9.344, 9.314], [1.302, 0.9, 4.958], [1.787, 8.213, 3.316], [5.686, 7.878, 3.348], [1.958, 7.344, 9.628], [3.748, 4.949, 4.565], [9.525, 1.864, 10.445], [1.639, 5.392, 1.486], [6.462, 0.069, 9.45], [3.181, 4.08, 9.033], [9.268, 0.849, 6.884], [4.782, 1.587, 6.523], [6.956, 0.188, 2.945], [6.216, 7.451, 9.364], [9.565, 8.794, 4.075], [10.143, 5.505, 9.785]], "N": [[2.633, 10.701, 6.504], [5.484, 1.981, 2.256], [1.424, 9.928, 9.259], [4.106, 0.495, 8.611], [6.138, 7.303, 0.375], [5.9, 10.226, 4.607], [2.268, 9.704, 0.883], [10.986, 2.619, 5.308], [3.865, 4.216, 2.209], [8.672, 9.014, 6.406], [6.252, 5.335, 3.319], [2.745, 1.28, 1.777], [6.807, 0.429, 7.065], [3.81, 7.759, 4.974], [2.737, 2.407, 10.615], [3.732, 7.365, 1.872], [8.921, 0.141, 9.139], [9.012, 7.18, 0.228], [8.918, 6.425, 4.853], [4.081, 8.589, 9.993], [0.417, 10.983, 2.995], [0.293, 0.537, 11.328], [9.69, 1.825, 2.066], [5.134, 8.993, 7.271], [6.496, 4.552, 0.699], [5.624, 3.882, 6.033]], "O": [[0.354, 6.687, 11.259], [5.824, 4.641, 9.169], [7.373, 9.366, 10.218], [0.297, 8.618, 5.155], [9.617, 4.873, 2.065], [2.456, 8.082, 7.478], [8.75, 10.227, 1.914], [1.623, 5.772, 3.816], [8.615, 7.074, 8.863], [11.381, 11.171, 6.857], [10.369, 5.261, 6.963], [5.971, 9.649, 1.754], [4.801, 11.127, 11.419], [10.753, 2.389, 8.42], [6.163, 2.154, 10.586], [7.889, 7.722, 2.607], [8.458, 3.907, 10.057], [10.991, 7.982, 7.897], [3.306, 2.376, 4.547], [3.26, 5.617, 10.871], [0.672, 3.434, 2.255], [4.347, 6.023, 7.52], [8.546, 3.434, 4.393], [10.874, 9.409, 0.157], [2.056, 2.715, 7.234], [3.048, 10.402, 3.558], [1.098, 4.974, 8.703], [11.103, 7.514, 2.471], [8.847, 0.52, 4.48], [7.195, 5.991, 6.915], [11.103, 3.536, 11.347]], "Zr": [[7.621, 8.799, 0.752], [6.806, 9.94, 6.401], [7.359, 4.881, 4.999], [4.431, 1.556, 0.247], [10.477, 11.321, 1.63], [7.937, 5.923, 1.537], [0.172, 3.623, 7.163]]}}, "structure_relaxed_by_dft": {"cubic_cell_side_angstrom": 11.398, "positions_angstrom": {"Al": [[5.808, 4.997, 7.412], [10.659, 7.698, 0.788], [10.411, 3.431, 1.584], [2.136, 10.987, 2.164], [3.724, 2.367, 2.83], [5.795, 3.784, 2.218], [6.747, 3.824, 10.43], [3.996, 7.553, 6.77], [9.579, 2.023, 3.98], [1.025, 10.167, 11.027]], "Hf": [[1.308, 2.161, 0.585], [9.048, 6.983, 6.847], [3.54, 9.969, 8.443], [0.797, 9.283, 6.948], [3.953, 9.813, 5.217], [4.678, 5.865, 0.82], [4.218, 9.095, 0.522]], "La": [[10.706, 5.166, 4.253], [1.431, 0.874, 8.708], [9.62, 9.293, 9.311], [1.3, 0.913, 4.949], [1.791, 8.184, 3.323], [5.692, 7.831, 3.339], [1.943, 7.283, 9.563], [3.726, 4.939, 4.55], [9.498, 1.874, 10.433], [1.644, 5.367, 1.457], [6.457, 0.047, 9.426], [3.197, 4.032, 8.993], [9.253, 0.862, 6.878], [4.744, 1.586, 6.528], [6.902, 0.174, 2.942], [6.181, 7.408, 9.32], [9.565, 8.848, 4.072], [10.146, 5.486, 9.737]], "N": [[2.62, 10.717, 6.513], [5.462, 1.967, 2.222], [1.411, 9.891, 9.232], [4.063, 0.528, 8.661], [6.141, 7.273, 0.421], [5.905, 10.17, 4.607], [2.277, 9.693, 0.881], [10.933, 2.606, 5.314], [3.861, 4.198, 2.184], [8.686, 9.014, 6.421], [6.233, 5.315, 3.31], [2.736, 1.268, 1.769], [6.789, 0.441, 7.052], [3.798, 7.76, 4.966], [2.711, 2.417, 10.601], [3.699, 7.324, 1.873], [8.914, 0.126, 9.159], [9.004, 7.178, 0.212], [8.878, 6.404, 4.824], [4.069, 8.556, 9.974], [0.421, 10.948, 2.991], [0.301, 0.536, 11.275], [9.707, 1.82, 2.048], [5.116, 9.009, 7.27], [6.491, 4.536, 0.697], [5.591, 3.861, 6.037]], "O": [[0.369, 6.687, 11.233], [5.819, 4.646, 9.154], [7.328, 9.314, 10.167], [0.284, 8.58, 5.159], [9.604, 4.885, 2.045], [2.458, 8.095, 7.44], [8.698, 10.255, 1.856], [1.633, 5.749, 3.824], [8.569, 7.022, 8.833], [11.336, 11.134, 6.87], [10.326, 5.266, 6.966], [5.945, 9.61, 1.773], [4.843, 11.077, 0.005], [10.717, 2.432, 8.4], [6.17, 2.145, 10.559], [7.901, 7.747, 2.602], [8.45, 3.921, 10.028], [10.988, 7.937, 7.925], [3.303, 2.356, 4.53], [3.26, 5.584, 10.83], [0.664, 3.445, 2.275], [4.335, 6.032, 7.536], [8.491, 3.383, 4.335], [10.862, 9.386, 0.176], [2.041, 2.713, 7.186], [3.05, 10.389, 3.57], [1.132, 4.985, 8.654], [11.074, 7.488, 2.48], [8.87, 0.458, 4.452], [7.126, 6.035, 6.867], [11.098, 3.548, 11.327]], "Zr": [[7.606, 8.781, 0.742], [6.817, 9.926, 6.399], [7.344, 4.858, 4.976], [4.415, 1.53, 0.217], [10.467, 11.29, 1.612], [7.917, 5.932, 1.516], [0.172, 3.636, 7.117]]}}, "run_times": ["melt and quench on the learned potential PET-MAD-S 1.6 (with VASP's single points, to correct its pressure), 6 runs (97 to 102 atoms): 5,162 to 5,473 s each on 4 vCPUs (AMD EPYC).", "r²SCAN+rVV10 relaxation in VASP, 6 runs (97 to 102 atoms): 451 to 1,592 s each on 16 vCPUs (AMD EPYC, Intel Xeon).", "r²SCAN response to a field in VASP, 4 runs (97 to 102 atoms): 3,948 to 6,723 s each on 16 vCPUs (AMD EPYC).", "r²SCAN+rVV10 force constants in VASP, 4 runs (97 to 102 atoms): 759 to 1,194 s each on 16 vCPUs (AMD EPYC).", "r²SCAN+rVV10 elastic constants in VASP, 6 runs (97 to 102 atoms): 1,117 to 2,439 s each on 16 vCPUs (AMD EPYC, Intel Xeon).", "HSE06 levels in VASP, 4 runs (97 to 102 atoms): 448 to 521 s each on 16 vCPUs (AMD EPYC).", "r²SCAN optical spectrum in VASP, 4 runs (97 to 102 atoms): 1,169 to 1,611 s each on 16 vCPUs (AMD EPYC)."]}